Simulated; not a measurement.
{"formula": "CoCr2SeS3", "space_group": "Imm2", "property": "band gap and magnetic moments under pressure", "method": {"name": "r²SCAN, from cells of slightly less and more volume with the shape and atoms relaxed, at 0 K", "program": "dft", "known_error": "In our tests of r²SCAN on nine mostly stiff crystals without moments, the gap's dE/d ln V was on average 1.0 eV from the measured one and its dE/dP 7 meV per GPa, though a soft crystal's error per GPa can be many times that, and those tests say nothing of a magnet's slopes."}, "notes": ["The remaining notes are on the crystal's structure and ground state.", "r²SCAN's large moments can open a gap in a chalcogenide or pnictide of Fe, Co or Ni that is really a metal, as FeSe is, though a real gap may also be over twice as wide.", "r²SCAN can choose the wrong magnetic order, or give one to a crystal that really has none."], "structure": {"cell": {"a": 7.107, "b": 7.095, "c": 10.038}, "sites": [["Co", "2a", 0, 0, 0], ["Co", "2b", 0, 0.5, 0.2715], ["Cr", "4c", 0.2491, 0, 0.3965], ["Cr", "4d", 0, 0.2427, 0.6426], ["Se", "4c", 0.2608, 0, 0.147], ["S", "4c", 0.2363, 0, 0.6369], ["S", "4d", 0, 0.2312, 0.4031], ["S", "4d", 0, 0.271, 0.8814]], "relaxed_in": "r²SCAN", "starting_structure": "a calculated one from the Alexandria database"}, "values": {"gap_slope_with_pressure_meV_per_GPa": -38.6, "gap_slope_with_log_volume_eV": 3.39, "least_direct_gap_slope_with_log_volume_eV": 2.23, "log_moment_slope_with_log_volume": 0.52, "hydrostatic_bulk_modulus_GPa": 87.8}, "ground_state": {"method": "r²SCAN", "program": "dft", "energy_above_hull_meV_per_atom": 10, "band_gap_eV": 0.52, "magnetic_order": "ferrimagnetic"}, "notes_on_the_results": {"notes": ["With 2% less and more volume (steps of 0.02 in ln V), and the shape and atoms relaxed, in the same magnetic order, the pressure changes by +1.82 and −1.69 GPa, which is a bulk modulus of 87.8 GPa. Each 1% of volume changes a by 0.34%, b by 0.33% and c by 0.33%.", "The r²SCAN gap changes by −71 meV when squeezed and by +65 meV when stretched, so dE/d ln V is 3.39 eV and dE/dP is −38.6 meV per GPa.", "The least direct gap changes by −46 meV when squeezed and by +43 meV when stretched, so its dE/d ln V is 2.23 eV and its dE/dP is −25.4 meV per GPa.", "The integral of the spin density's size, which is 1.31 μB per atom, changes by −1.06% when squeezed and by +1.03% when stretched, so d ln m/d ln V is 0.52. The net moment doesn't change."]}, "run_times": {"this_property": ["r²SCAN relaxation in a fixed cell, 6 runs (14 atoms, 144 k-points, spin-polarised): from 23 s (1 step) to 48 s (5 steps) on 16 vCPUs (AMD EPYC), summing to 3.5 min.", "r²SCAN single point with band energies, 3 runs (14 atoms, 144 k-points, bands at 39 k-points, spin-polarised): 19 to 22 s each on 16 vCPUs (AMD EPYC), summing to 62 s.", "Together these used 73 vCPU-minutes."]}}